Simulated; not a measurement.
{"formula": "Sr5Cu", "space_group": "Cm", "property": "electric field gradients and quadrupole couplings", "method": {"name": "r²SCAN", "program": "dft", "known_error": "These runs use the DFT code's usual PAW data, as the ground state did."}, "notes": ["The gradients are for atoms at rest. Vzz is the tensor's principal value of largest size. A coupling is the size of eQVzz/h, for the isotope's tabulated quadrupole moment Q (Stone, IAEA, INDC(NDS)-0833, 2021). A site's number counts its element's sites in the structure's order.", "The gradients are those of the magnetic state, whose order, uneven filling of the orbitals or slight distortion can give a site a gradient or an asymmetry that the structure's symmetry forbids. Where it makes a site's atoms differ, the largest is given. An NQR line leaves out the hyperfine field of that order, which would split it.", "The remaining notes are on the crystal's structure and ground state.", "r²SCAN can give a metal moments that are too large, or that the real one lacks, and can choose the wrong order."], "caution": "Some of these results are doubtful; see the notes after them.", "values": {"sites": {"Sr1": {"Vzz_1e21_V_per_m2": -1.66, "asymmetry": 0.52, "isotope": "87Sr", "quadrupole_coupling_size_MHz": 12.2, "highest_NQR_line_MHz": 1.99}, "Sr2": {"Vzz_1e21_V_per_m2": 3.23, "asymmetry": 0.75, "isotope": "87Sr", "quadrupole_coupling_size_MHz": 23.8, "highest_NQR_line_MHz": 3.78}, "Sr3": {"Vzz_1e21_V_per_m2": -1.87, "asymmetry": 0.5, "isotope": "87Sr", "quadrupole_coupling_size_MHz": 13.8, "highest_NQR_line_MHz": 2.26}, "Sr4": {"Vzz_1e21_V_per_m2": 2.57, "asymmetry": 0.47, "isotope": "87Sr", "quadrupole_coupling_size_MHz": 18.9, "highest_NQR_line_MHz": 3.1}, "Sr5": {"Vzz_1e21_V_per_m2": -1.55, "asymmetry": 0.92, "isotope": "87Sr", "quadrupole_coupling_size_MHz": 11.5, "highest_NQR_line_MHz": 1.77}, "Cu": {"Vzz_1e21_V_per_m2": -2.23, "asymmetry": 0.19, "Vzz_axis": "at 82° to its shortest bond (to Sr)", "isotope": "63Cu", "quadrupole_coupling_size_MHz": 11.9, "highest_NQR_line_MHz": 5.97}}}, "structure": {"cell": {"a": 14.133, "b": 4.175, "c": 9.911, "beta": 103.45}, "sites": [["Sr", "2a", 0, 0, 0], ["Sr", "2a", 0.0844, 0, 0.4229], ["Sr", "2a", 0.2993, 0, 0.2139], ["Sr", "2a", 0.3936, 0, 0.6221], ["Sr", "2a", 0.7, 0, 0.7953], ["Cu", "2a", 0.7543, 0, 0.4479]], "relaxed_in": "r²SCAN", "starting_structure": "a calculated one from the Alexandria database"}, "ground_state": {"method": "r²SCAN", "program": "dft", "energy_above_hull_meV_per_atom": null, "magnetic_order": "ferromagnetic", "kind_of_order_is_decided_in_this_method": false}, "notes_on_the_results": {"notes": ["At Sr1, Sr2, Sr3, Sr4 and Sr5, a coarser mesh of k-points may change the gradient by up to a quarter, or by 0.04 × 10²¹ V/m² where it is small.", "Where the asymmetry is near 1, Vzz's sign and axis say little.", "The remaining notes are on the crystal's structure and ground state.", "The magnetic order is undecided, since no order with opposed spins was tried.", "We don't give the energy above the hull, which is in doubt."]}, "run_times": {"this_property": ["r²SCAN single point with electric field gradients (6 atoms, 1,620 k-points, spin-polarised): 12 min on 16 vCPUs (Intel Xeon).", "r²SCAN single point with electric field gradients on a coarser k-mesh as a check (6 atoms, 750 k-points, spin-polarised): 5.1 min on 16 vCPUs (Intel Xeon).", "Together these used 4.6 vCPU-hours."]}}